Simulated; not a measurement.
{"material": "amorphous SiO₂/largely crystalline HfO₂ with an oxide layer of 75% Nb and 25% Sc", "family": "dipole layers between amorphous silica and largely crystalline hafnia", "design": {"dopant": "Sc", "codopant": "Nb", "share": 75}, "added_cations_1e14_per_cm2": {"Nb": 5.44, "Sc": 1.81}, "method": "Learned potentials made this structure. NEP89 quenched the two films, and PET-MAD relaxed them, and then, with every mass set to 25 u, melted the middle of the stack at 5000 K, held it at 3200 K for 4.5 ps, cooled it to 1400 K in 9 ps and then to 100 K, and relaxed it. r²SCAN at 500 eV (PAW, Γ point, dipole correction) then relaxed it for up to 12 steps, towards 0.12 eV/Å. Atoms tagged 0 stayed where the potentials put them, and those tagged 2 moved as one body. The undoped stacks' and crystalline oxides' values were calculated beforehand in the DFT code, with the same PAW files. A threshold shift is the vacuum step of a blank, which is the same stack with a layer of HfO₂, less this stack's.", "check_against_measurements": "This method missed its check: for six elements, differences between mean shifts were 0.32 V off, where 0.25 was allowed and predicting no change gives 0.44. That supports a large change's direction, and not its size. The other quantities are unchecked. No measured shift was compared for Nb. Measured with Sc alone, in other stacks: −0.05 V for a whole film of its oxide, with fixed charge taken out (Adachi et al., ECS Transactions 11(4), 157, 2007).", "limits": "There is no silicon channel, gate metal or fixed charge, and the layer was put at the interface by hand. The potentials have no explicit long-range electrostatics. PET-MAD's energies favour large dipoles more than r²SCAN's do, so it probably exaggerates differences between layers. The slab's free faces can set its gap. The melt's height is fixed by an assumed volume for each oxide, which the added thickness mostly repeats.", "note": "This is one small glass. Its step scatters from glass to glass by 0.6 to 1.2 V, depending on the layer, so only the mean of many is a prediction. A state's shares are as the DFT code divides it among the atoms, and another division would give other shares.", "zero_of_the_shifts": "The blank only adds HfO₂ to HfO₂, which should shift nothing, yet its vacuum step lies 0.26 ± 0.05 V from that of the stack with no layer, for an unknown cause. So the zero of these shifts is unsure by about that much, and those from the blank were mostly more negative than the measured ones. This layer's mean shift is negative from the blank and positive from the stack with no layer, so the calculation doesn't show which way it moves a threshold.", "threshold_shift_of_all_cells_V": {"mean": -0.205, "standard_error": 0.066, "cells": 126, "mean_from_the_stack_with_no_layer": 0.056}, "r2SCAN": {"vacuum_step_hafnia_less_silica_eV": -0.728, "slab_gap_eV": 3.112, "highest_filled_state_shares": {"O": 0.96, "Si": 0.0, "Hf": 0.04, "Nb": 0.0, "Sc": 0.0}, "lowest_empty_state_shares": {"O": 0.31, "Si": 0.01, "Hf": 0.02, "Nb": 0.61, "Sc": 0.06}, "threshold_shift_V": -0.637, "largest_force_left_eV_per_angstrom": 0.099, "dopants": {"Nb": {"effective_coordination_number": 4.83, "oxygen_bond_angstrom": 1.931, "share_of_its_oxygens_on_Si": 0.29, "share_of_its_oxygens_on_Hf": 0.57}, "Sc": {"effective_coordination_number": 4.32, "oxygen_bond_angstrom": 2.031, "share_of_its_oxygens_on_Si": 0.11, "share_of_its_oxygens_on_Hf": 0.56}}, "Si_O_Si_bridges": 43, "oxygens_on_one_Si": 10, "O_O_bonds": 0}, "structure_from_the_learned_potentials": {"cell_angstrom": [10.5, 10.5, 30.0], "elements": "O O O O O Si Si O Si Si Si Si O O O O O O Si O O O Si O Si Si O Si Si O O O O O O Si O O O O Si O O O O Si Si Si O O O Si Si Si O O O O O O O Si O O O Si O O Si Si O O Hf O O O Hf Hf O O O O Hf O O Hf O O Hf O Hf O O O Hf O O O O O Hf Hf O O O O O O O Hf O O O O O O O Hf Hf Hf Hf O O O O O Hf O O Hf Hf O O Hf Hf O O Hf Hf O Hf Hf O O O O Nb O O O Sc O O O O Nb O O O Nb Nb O Nb Nb O Sc O O O O", "tags": "00011101110100101100001110110011101000110001010010101100001001111000111112211211212111211122221112222112222221121112112221112222221211211211122111111111111111111111111111", "positions_angstrom": [[0.65, 7.372, 8.824], [7.923, 1.244, 9.053], [8.606, 9.774, 6.04], [4.079, 3.013, 14.512], [2.935, 10.49, 11.044], [7.64, 6.99, 10.196], [7.054, 9.508, 6.483], [6.556, 7.84, 11.129], [8.162, 2.834, 9.437], [6.63, 6.647, 12.294], [3.577, 5.791, 7.415], [4.364, 9.375, 13.84], [9.646, 9.429, 8.348], [1.666, 3.479, 5.488], [9.064, 7.731, 10.33], [0.365, 2.667, 7.586], [3.085, 2.183, 16.874], [2.934, 6.291, 11.322], [6.63, 6.561, 7.218], [2.725, 1.775, 7.11], [2.504, 6.864, 6.816], [7.392, 6.573, 8.663], [5.689, 3.11, 14.324], [0.792, 1.538, 11.344], [5.539, 3.307, 11.325], [6.426, 0.661, 8.79], [5.485, 0.25, 10.021], [0.487, 3.11, 11.046], [10.016, 9.482, 6.78], [9.395, 3.806, 5.716], [9.565, 3.154, 10.23], [7.485, 5.692, 11.226], [4.923, 10.05, 12.491], [0.58, 0.2, 6.597], [1.165, 10.103, 16.109], [1.262, 1.297, 7.6], [8.175, 3.65, 8.028], [7.003, 2.709, 5.789], [6.825, 3.121, 10.348], [4.579, 2.022, 11.555], [0.353, 3.848, 6.44], [1.536, 0.612, 9.028], [5.041, 6.431, 7.507], [3.398, 10.27, 14.766], [3.737, 4.37, 6.669], [3.556, 6.537, 12.818], [5.783, 1.675, 6.098], [3.136, 2.977, 6.104], [0.363, 3.916, 12.459], [4.432, 2.27, 5.371], [5.063, 0.331, 16.761], [7.929, 3.869, 6.442], [3.024, 4.964, 10.358], [1.428, 0.257, 10.574], [6.676, 9.743, 8.056], [6.801, 7.912, 6.313], [5.627, 1.62, 7.733], [6.175, 0.134, 5.657], [5.161, 6.245, 12.817], [0.434, 5.36, 7.056], [0.163, 8.031, 6.363], [10.239, 8.504, 9.548], [0.527, 9.407, 10.655], [4.511, 4.373, 10.657], [3.454, 8.029, 13.491], [0.928, 6.899, 7.269], [2.892, 5.455, 8.847], [7.207, 5.324, 6.331], [4.472, 0.448, 11.251], [3.129, 3.38, 15.78], [1.815, 3.852, 10.445], [2.635, 5.526, 13.684], [10.35, 7.746, 19.344], [1.493, 0.122, 22.616], [10.237, 8.227, 24.626], [6.575, 6.499, 20.956], [5.428, 5.028, 17.344], [3.24, 1.538, 23.099], [3.348, 6.598, 21.02], [1.472, 6.292, 19.099], [6.742, 0.168, 24.571], [10.391, 1.292, 20.858], [10.238, 6.787, 23.102], [3.11, 8.616, 17.049], [8.379, 1.608, 19.072], [6.632, 2.536, 19.385], [4.989, 7.901, 22.812], [7.037, 9.257, 20.359], [1.573, 10.36, 20.494], [1.582, 3.592, 15.223], [4.99, 9.375, 24.201], [8.501, 5.373, 22.616], [3.24, 0.169, 24.572], [8.486, 7.899, 22.814], [3.312, 2.379, 19.216], [1.436, 3.199, 19.071], [0.526, 6.769, 14.525], [6.736, 8.227, 24.629], [4.989, 2.653, 22.809], [6.741, 5.418, 24.571], [4.99, 4.124, 24.2], [1.284, 4.887, 20.446], [8.432, 6.819, 19.093], [10.242, 5.418, 24.576], [3.24, 5.42, 24.574], [3.24, 8.229, 24.627], [8.501, 0.121, 22.616], [1.492, 5.372, 22.617], [10.242, 0.167, 24.574], [8.289, 5.407, 20.55], [3.164, 4.002, 20.654], [8.49, 2.65, 22.814], [4.386, 6.07, 18.808], [10.266, 9.209, 20.843], [7.203, 4.017, 17.934], [1.489, 7.9, 22.816], [9.804, 3.323, 17.152], [3.259, 7.741, 19.32], [3.238, 6.789, 23.101], [6.737, 6.788, 23.102], [1.49, 9.374, 24.202], [3.677, 4.743, 16.426], [3.068, 1.347, 20.956], [9.267, 8.801, 15.084], [4.994, 0.126, 22.616], [10.242, 2.977, 24.623], [8.49, 9.373, 24.201], [6.738, 2.979, 24.625], [1.493, 2.65, 22.812], [1.492, 4.123, 24.201], [8.697, 0.029, 20.491], [3.242, 2.978, 24.626], [6.823, 1.214, 21.038], [4.852, 5.162, 20.55], [6.739, 1.54, 23.1], [10.196, 6.406, 20.985], [5.123, 8.678, 19.015], [8.493, 4.124, 24.201], [5.205, 10.186, 20.534], [8.94, 9.306, 18.732], [9.62, 9.933, 16.886], [10.241, 1.537, 23.1], [4.991, 5.374, 22.615], [6.732, 4.005, 20.693], [1.538, 8.811, 19.182], [6.294, 6.807, 17.472], [0.827, 4.803, 14.039], [6.277, 1.609, 14.556], [7.63, 6.916, 13.541], [0.03, 7.948, 17.199], [1.45, 8.117, 15.922], [9.502, 4.795, 14.559], [5.108, 1.198, 19.221], [2.629, 0.467, 18.578], [0.105, 0.78, 18.145], [9.035, 6.998, 14.819], [8.434, 6.239, 16.323], [7.241, 9.179, 17.014], [6.331, 4.122, 15.448], [6.527, 0.061, 15.709], [6.99, 8.151, 18.554], [5.795, 9.146, 14.624], [3.019, 0.008, 16.748], [10.155, 2.49, 18.713], [9.797, 4.039, 20.066], [8.307, 4.227, 16.224], [3.378, 9.265, 20.764], [8.297, 0.745, 16.098], [6.065, 3.648, 12.829], [4.898, 3.652, 18.826]]}, "structure_after_r2SCAN": {"cell_angstrom": [10.5, 10.5, 30.0], "elements": "O O O O O Si Si O Si Si Si Si O O O O O O Si O O O Si O Si Si O Si Si O O O O O O Si O O O O Si O O O O Si Si Si O O O Si Si Si O O O O O O O Si O O O Si O O Si Si O O Hf O O O Hf Hf O O O O Hf O O Hf O O Hf O Hf O O O Hf O O O O O Hf Hf O O O O O O O Hf O O O O O O O Hf Hf Hf Hf O O O O O Hf O O Hf Hf O O Hf Hf O O Hf Hf O Hf Hf O O O O Nb O O O Sc O O O O Nb O O O Nb Nb O Nb Nb O Sc O O O O", "tags": "00011101110100101100001110110011101000110001010010101100001001111000111112211211212111211122221112222112222221121112112221112222221211211211122111111111111111111111111111", "positions_angstrom": [[0.65, 7.372, 8.824], [7.923, 1.244, 9.053], [8.606, 9.774, 6.04], [3.985, 2.896, 14.514], [2.919, 10.448, 11.013], [7.62, 6.972, 10.207], [7.054, 9.508, 6.483], [6.525, 7.801, 11.141], [8.145, 2.833, 9.442], [6.586, 6.589, 12.293], [3.577, 5.791, 7.415], [4.276, 9.304, 13.843], [9.646, 9.429, 8.348], [1.666, 3.479, 5.488], [9.044, 7.718, 10.325], [0.365, 2.667, 7.586], [2.969, 2.071, 16.887], [2.881, 6.231, 11.322], [6.63, 6.561, 7.218], [2.725, 1.775, 7.11], [2.504, 6.864, 6.816], [7.392, 6.573, 8.663], [5.601, 2.993, 14.334], [0.774, 1.52, 11.341], [5.503, 3.259, 11.33], [6.426, 0.661, 8.79], [5.49, 0.226, 10.024], [0.464, 3.092, 11.046], [10.016, 9.482, 6.78], [9.395, 3.806, 5.716], [9.547, 3.145, 10.226], [7.464, 5.658, 11.214], [4.854, 10.011, 12.51], [0.58, 0.2, 6.597], [1.052, 10.012, 16.152], [1.262, 1.297, 7.6], [8.175, 3.65, 8.028], [7.003, 2.709, 5.789], [6.796, 3.098, 10.347], [4.542, 1.974, 11.54], [0.353, 3.848, 6.44], [1.536, 0.612, 9.028], [5.041, 6.431, 7.507], [3.293, 10.158, 14.788], [3.737, 4.37, 6.669], [3.501, 6.459, 12.82], [5.783, 1.675, 6.098], [3.136, 2.977, 6.104], [0.322, 3.894, 12.453], [4.432, 2.27, 5.371], [4.955, 0.25, 16.784], [7.929, 3.869, 6.442], [2.998, 4.924, 10.348], [1.412, 0.243, 10.57], [6.676, 9.743, 8.056], [6.801, 7.912, 6.313], [5.627, 1.62, 7.733], [6.175, 0.134, 5.657], [5.112, 6.168, 12.793], [0.434, 5.36, 7.056], [0.163, 8.031, 6.363], [10.223, 8.493, 9.549], [0.504, 9.398, 10.654], [4.48, 4.322, 10.648], [3.401, 7.956, 13.455], [0.928, 6.899, 7.269], [2.892, 5.455, 8.847], [7.207, 5.324, 6.331], [4.451, 0.4, 11.248], [3.038, 3.261, 15.784], [1.784, 3.822, 10.42], [2.571, 5.449, 13.685], [10.214, 7.62, 19.391], [1.343, -0.028, 22.665], [10.087, 8.078, 24.675], [6.429, 6.365, 20.994], [5.311, 4.906, 17.385], [3.09, 1.389, 23.148], [3.192, 6.458, 21.062], [1.328, 6.15, 19.133], [6.591, 0.019, 24.62], [10.242, 1.161, 20.899], [10.088, 6.637, 23.151], [2.968, 8.512, 17.094], [8.24, 1.484, 19.12], [6.496, 2.412, 19.423], [4.838, 7.752, 22.861], [6.896, 9.128, 20.398], [1.43, 10.225, 20.543], [1.496, 3.483, 15.225], [4.839, 9.225, 24.25], [8.35, 5.224, 22.666], [3.089, 0.02, 24.621], [8.336, 7.75, 22.864], [3.178, 2.265, 19.266], [1.299, 3.071, 19.127], [0.453, 6.665, 14.593], [6.585, 8.078, 24.678], [4.839, 2.503, 22.858], [6.591, 5.268, 24.62], [4.84, 3.975, 24.248], [1.147, 4.763, 20.493], [8.289, 6.715, 19.149], [10.092, 5.269, 24.625], [3.09, 5.27, 24.623], [3.09, 8.08, 24.676], [8.35, -0.028, 22.666], [1.342, 5.222, 22.666], [10.092, 0.018, 24.623], [8.148, 5.284, 20.6], [3.027, 3.867, 20.696], [8.34, 2.501, 22.863], [4.252, 5.948, 18.854], [10.114, 9.074, 20.889], [7.077, 3.893, 17.956], [1.339, 7.75, 22.864], [9.683, 3.194, 17.202], [3.13, 7.618, 19.367], [3.088, 6.64, 23.15], [6.587, 6.639, 23.151], [1.34, 9.225, 24.25], [3.581, 4.624, 16.434], [2.922, 1.212, 20.996], [9.192, 8.676, 15.136], [4.844, -0.024, 22.665], [10.091, 2.828, 24.672], [8.34, 9.224, 24.25], [6.588, 2.829, 24.674], [1.342, 2.5, 22.861], [1.342, 3.974, 24.25], [8.546, -0.102, 20.539], [3.092, 2.828, 24.675], [6.678, 1.082, 21.078], [4.709, 5.035, 20.595], [6.589, 1.391, 23.15], [10.056, 6.27, 21.028], [4.986, 8.566, 19.053], [8.343, 3.974, 24.25], [5.06, 10.061, 20.579], [8.8, 9.196, 18.774], [9.494, 9.83, 16.939], [10.091, 1.387, 23.148], [4.841, 5.225, 22.664], [6.6, 3.875, 20.73], [1.405, 8.683, 19.234], [6.153, 6.689, 17.512], [0.762, 4.73, 14.072], [6.18, 1.488, 14.552], [7.571, 6.828, 13.551], [-0.105, 7.838, 17.253], [1.316, 8.026, 15.983], [9.433, 4.701, 14.588], [4.967, 1.077, 19.274], [2.504, 0.349, 18.604], [-0.023, 0.65, 18.212], [8.947, 6.878, 14.871], [8.3, 6.111, 16.351], [7.103, 9.063, 17.039], [6.23, 3.988, 15.478], [6.412, -0.048, 15.727], [6.856, 8.036, 18.584], [5.698, 9.038, 14.627], [2.903, -0.09, 16.781], [10.021, 2.365, 18.775], [9.646, 3.914, 20.106], [8.207, 4.097, 16.249], [3.236, 9.136, 20.81], [8.178, 0.63, 16.137], [5.998, 3.567, 12.851], [4.766, 3.534, 18.87]]}, "run_times": ["melt and quench of 2 cells with the learned potential PET-MAD, 64 runs (170 atoms): 2,147 to 6,907 s each on 4 vCPUs (AMD EPYC, Intel Xeon).", "r²SCAN relaxation, 126 runs (170 atoms): 148 to 974 s each on 16 vCPUs (AMD EPYC, Intel Xeon).", "HSE06 single point, 4 runs (170 atoms): 543 to 800 s each on 16 vCPUs (AMD EPYC, Intel Xeon)."]}